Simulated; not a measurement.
{"material": "amorphous Er₀.₈Ti₀.₂O₀.₉₇N₀.₄₂ on Ge", "family": "amorphous insulators on silicon, germanium and other cubic channels", "design": {"channel": "Ge", "host": "Er", "guest": "Ti", "share": 0.2, "nitrogen": 0.3}, "what": "one periodic stack of amorphous Er₀.₈Ti₀.₂O₀.₉₇N₀.₄₂ and Ge(001), with two interfaces", "formula": "Er43Ti11Ge88N27O62", "method": "A stack is periodic, with two abrupt interfaces on Ge(001), and has no native oxide, interlayer, hydrogen or fixed charge. The insulator has just enough extra anions to take the electrons of the faces' cut bonds. The insulator was melted and quenched between the faces by the learned potential PET-MAD, with every mass set to 25 u, under restraints that keep the channel whole, its back bonds free of anions, the anions apart and the film unpolarised. Then r²SCAN relaxed it for up to about eight steps at one k-point, with the channel's inner planes held, and lined up the two sides by the potentials at their atoms. The insulator's edges are medians over 6 cells of the glass alone, which PET-MAD quenched and r²SCAN relaxed. They are from PBE0 with 1/ε∞ of exact exchange, in one snapshot of PET-MAD's zero-point and 300 K vibrations. The channel's edges are HSE06's at r²SCAN's lattice, with the valence edge raised as spin–orbit coupling raises r²SCAN's. The code is our DFT code, but for the channel's lattice and spin–orbit shift and the glass's ε∞, which are VASP's.", "check_against_measurements": {"summary": "This method failed its check, against internal photoemission from one group on 12 channels and photoemission from seven groups on silicon. Between channels, a change in the insulator's conduction edge over the channel's valence edge was 0.68 eV off (root mean square), where 0.5 was allowed and predicting no change gives 0.70. A change of insulator was 0.69 eV off for electrons, against 0.64, and 0.87 for holes, against 0.92. Without silica, both were about twice as far off as predicting no change. Against internal photoemission, the conduction edges of insulators other than silica lay 0.5 eV too low on silicon, on average, and 0.5 eV too high on germanium. Barriers for holes were 0.7 eV too high on average, and Al₂O₃'s and HfO₂'s on silicon 0.9 to 2.3 eV too high. Nine of the alloy channels weren't compared, SiGe among them. The channel's gap, which the barrier for electrons subtracts, is unchecked, as are the density, the permittivity and the bonds.", "properties": {}}, "known_limit": "Where our DFT code holds a lanthanide's 4f shell in the core, it uses pslibrary's PAW files with an added f projector. That projector was set by agreement with VASP, so a repeat in VASP isn't wholly independent.", "caveats": ["The potential feels no long-range field, and it sets where the ions near the interface end up, and so the interface's dipole. Melting eight pairs again in r²SCAN moved their mean barriers by up to 0.7 eV, and the standard errors leave that out.", "A stack has a gap if r²SCAN gives it over 0.3 eV at its one k-point. The others are averaged in, and the mean is unsound if they are the majority.", "The learned potential treated Er as Y. DFT has Er with its 4f shell in the core, so the edges leave out any 4f levels.", "By our own rule, a cell is partly crystallised if its cations' strongest Bragg peak is over half a perfect crystal's. Glassy ones have 0.15 to 0.4 of it, and some lie between.", "The hybrid's gaps of these glasses can miss those of real films by about 2 eV either way. Silica's is 9.9 eV against a measured 8.9 (Afanas'ev and Stesmans, 2000)."], "this_stack": {"electron_barrier_ev": null, "hole_barrier_ev": null, "r2scan_gap_at_one_k_point_ev": 0.284}, "mean_of_all_stacks": {"electron_barrier_ev": null, "hole_barrier_ev": null, "percent_with_a_gap": 40.0}, "partly_crystallised": false, "strongest_bragg_peak_of_the_cations": 0.246, "mean_atom_of_the_channel_faces": {"bonds_to_insulator_anions": 1.875, "bonds_to_insulator_cations": 0.062, "bonds_along_the_face": 0.0, "share_with_under_four_bonds": 0.188}, "largest_force_left_ev_angstrom": 0.719, "quench_ps": 13.8, "structure_from_learned_potential": {"lattice_angstrom": [[11.361, 0.0, 0.0], [0.0, 11.361, 0.0], [0.0, 0.0, 32.97]], "sites_fractional": [["Ge", 0.0008, 0.9818, 0.4209], ["Ge", 0.2717, 0.2805, 0.4378], ["Ge", 0.0023, 0.5288, 0.4317], ["Ge", 0.2342, 0.7362, 0.4409], ["Ge", 0.5035, 0.0131, 0.4287], ["Ge", 0.7073, 0.2325, 0.4348], ["Ge", 0.4837, 0.4801, 0.4268], ["Ge", 0.7801, 0.7732, 0.4383], ["Ge", 0.1234, 0.3792, 0.391], ["Ge", 0.3653, 0.1318, 0.3893], ["Ge", 0.1396, 0.8557, 0.3858], ["Ge", 0.3638, 0.6255, 0.3891], ["Ge", 0.6202, 0.3692, 0.3852], ["Ge", 0.869, 0.1318, 0.3904], ["Ge", 0.6263, 0.8695, 0.3916], ["Ge", 0.8692, 0.6354, 0.3872], ["Ge", 0.999, 0.2535, 0.3471], ["Ge", 0.2496, 0.9999, 0.3454], ["Ge", 0.9998, 0.7485, 0.3433], ["Ge", 0.2465, 0.4984, 0.3448], ["Ge", 0.4943, 0.2462, 0.3437], ["Ge", 0.7485, 0.9989, 0.3468], ["Ge", 0.498, 0.7467, 0.3473], ["Ge", 0.7492, 0.4999, 0.3455], ["Ge", 0.125, 0.125, 0.3015], ["Ge", 0.375, 0.375, 0.3015], ["Ge", 0.125, 0.625, 0.3015], ["Ge", 0.375, 0.875, 0.3015], ["Ge", 0.625, 0.125, 0.3015], ["Ge", 0.875, 0.375, 0.3015], ["Ge", 0.625, 0.625, 0.3015], ["Ge", 0.875, 0.875, 0.3015], ["Ge", 0.0, 0.0, 0.2584], ["Ge", 0.25, 0.25, 0.2584], ["Ge", 0.0, 0.5, 0.2584], ["Ge", 0.25, 0.75, 0.2584], ["Ge", 0.5, 0.0, 0.2584], ["Ge", 0.75, 0.25, 0.2584], ["Ge", 0.5, 0.5, 0.2584], ["Ge", 0.75, 0.75, 0.2584], ["Ge", 0.125, 0.375, 0.2154], ["Ge", 0.375, 0.125, 0.2154], ["Ge", 0.125, 0.875, 0.2154], ["Ge", 0.375, 0.625, 0.2154], ["Ge", 0.625, 0.375, 0.2154], ["Ge", 0.875, 0.125, 0.2154], ["Ge", 0.625, 0.875, 0.2154], ["Ge", 0.875, 0.625, 0.2154], ["Ge", 0.0, 0.25, 0.1723], ["Ge", 0.25, 0.0, 0.1723], ["Ge", 0.0, 0.75, 0.1723], ["Ge", 0.25, 0.5, 0.1723], ["Ge", 0.5, 0.25, 0.1723], ["Ge", 0.75, 0.0, 0.1723], ["Ge", 0.5, 0.75, 0.1723], ["Ge", 0.75, 0.5, 0.1723], ["Ge", 0.125, 0.125, 0.1292], ["Ge", 0.375, 0.375, 0.1292], ["Ge", 0.125, 0.625, 0.1292], ["Ge", 0.375, 0.875, 0.1292], ["Ge", 0.625, 0.125, 0.1292], ["Ge", 0.875, 0.375, 0.1292], ["Ge", 0.625, 0.625, 0.1292], ["Ge", 0.875, 0.875, 0.1292], ["Ge", 0.9989, 0.0003, 0.086], ["Ge", 0.2494, 0.2516, 0.086], ["Ge", 0.0017, 0.5015, 0.0838], ["Ge", 0.2479, 0.7526, 0.0845], ["Ge", 0.4958, 0.007, 0.0855], ["Ge", 0.7509, 0.2472, 0.0844], ["Ge", 0.512, 0.4951, 0.0858], ["Ge", 0.7554, 0.7423, 0.0851], ["Ge", 0.1352, 0.3801, 0.0405], ["Ge", 0.3682, 0.1303, 0.0411], ["Ge", 0.1177, 0.8781, 0.0414], ["Ge", 0.389, 0.6298, 0.0455], ["Ge", 0.6476, 0.3836, 0.0392], ["Ge", 0.8827, 0.1269, 0.0404], ["Ge", 0.6421, 0.8935, 0.0473], ["Ge", 0.8625, 0.6022, 0.0378], ["Ge", 0.0175, 0.2438, 0.997], ["Ge", 0.2132, 0.0308, 0.9975], ["Ge", 0.9751, 0.7546, 0.0015], ["Ge", 0.2977, 0.4876, 0.9991], ["Ge", 0.4916, 0.2746, 0.0036], ["Ge", 0.7799, 0.9788, 0.9952], ["Ge", 0.5275, 0.7604, 0.0087], ["Ge", 0.7987, 0.4459, 0.9765], ["O", 0.6813, 0.4548, 0.8173], ["Er", 0.8829, 0.2893, 0.8895], ["O", 0.1253, 0.6058, 0.8785], ["O", 0.595, 0.1293, 0.724], ["Er", 0.5133, 0.8217, 0.6231], ["O", 0.0541, 0.6846, 0.9619], ["Er", 0.2222, 0.7649, 0.9303], ["N", 0.4191, 0.9534, 0.5819], ["N", 0.4105, 0.4591, 0.8833], ["Er", 0.1692, 0.3727, 0.6476], ["O", 0.188, 0.3373, 0.8996], ["Er", 0.4385, 0.0006, 0.7115], ["O", 0.0603, 0.0315, 0.4677], ["O", 0.4473, 0.1062, 0.6553], ["O", 0.3366, 0.1382, 0.5372], ["N", 0.3854, 0.3852, 0.4556], ["Er", 0.1567, 0.1189, 0.516], ["O", 0.3886, 0.2996, 0.8045], ["O", 0.9891, 0.0678, 0.7048], ["Er", 0.5326, 0.5085, 0.6852], ["N", 0.9492, 0.6056, 0.8095], ["Er", 0.2211, 0.2582, 0.8333], ["O", 0.5928, 0.1844, 0.8066], ["Ti", 0.5936, 0.5577, 0.7777], ["O", 0.6107, 0.1153, 0.4511], ["Er", 0.321, 0.4218, 0.7536], ["Er", 0.9844, 0.6277, 0.6203], ["Er", 0.2884, 0.5883, 0.8408], ["O", 0.8618, 0.145, 0.7824], ["Er", 0.7214, 0.7414, 0.6847], ["N", 0.1705, 0.4608, 0.8043], ["O", 0.3759, 0.7192, 0.8889], ["Er", 0.0433, 0.7722, 0.8464], ["Er", 0.5354, 0.3435, 0.8466], ["O", 0.8787, 0.9023, 0.4463], ["Er", 0.0474, 0.5253, 0.7493], ["O", 0.6468, 0.3891, 0.6482], ["O", 0.7344, 0.3026, 0.4809], ["N", 0.5498, 0.228, 0.5674], ["O", 0.7686, 0.3818, 0.5562], ["N", 0.006, 0.9256, 0.8008], ["Er", 0.0662, 0.5035, 0.9325], ["Er", 0.836, 0.4042, 0.6748], ["N", 0.2409, 0.9617, 0.7262], ["O", 0.5699, 0.6374, 0.6376], ["O", 0.1017, 0.5131, 0.5416], ["N", 0.9753, 0.3568, 0.6254], ["O", 0.6308, 0.6192, 0.7256], ["Er", 0.3954, 0.3203, 0.5395], ["N", 0.5491, 0.3895, 0.7459], ["O", 0.3646, 0.5195, 0.5302], ["Er", 0.2453, 0.6819, 0.6772], ["Er", 0.249, 0.6056, 0.578], ["Er", 0.9665, 0.3675, 0.5568], ["O", 0.705, 0.9596, 0.7847], ["Ti", 0.0237, 0.4917, 0.8393], ["Ti", 0.5867, 0.0174, 0.8145], ["O", 0.9297, 0.4887, 0.4788], ["Ti", 0.785, 0.9774, 0.5846], ["Er", 0.0361, 0.8739, 0.7083], ["Er", 0.474, 0.6808, 0.5062], ["N", 0.5759, 0.7472, 0.9598], ["Er", 0.5946, 0.1203, 0.9119], ["N", 0.899, 0.8887, 0.5481], ["Er", 0.5061, 0.7668, 0.8354], ["O", 0.3177, 0.7549, 0.5341], ["O", 0.3636, 0.2091, 0.7327], ["N", 0.1925, 0.288, 0.4863], ["O", 0.5636, 0.1785, 0.9715], ["Er", 0.9852, 0.6771, 0.5165], ["O", 0.9214, 0.9879, 0.6189], ["O", 0.864, 0.6044, 0.5619], ["O", 0.1236, 0.1499, 0.7868], ["N", 0.7937, 0.7073, 0.4877], ["O", 0.1014, 0.8698, 0.898], ["O", 0.0991, 0.6881, 0.7208], ["N", 0.1617, 0.562, 0.6356], ["Ti", 0.5076, 0.2374, 0.7573], ["O", 0.1593, 0.1705, 0.6508], ["O", 0.6278, 0.6217, 0.5447], ["O", 0.9905, 0.1283, 0.8674], ["N", 0.4497, 0.5893, 0.7977], ["O", 0.868, 0.8528, 0.9774], ["O", 0.7975, 0.2073, 0.6852], ["O", 0.6196, 0.6697, 0.8836], ["Er", 0.7026, 0.5378, 0.6019], ["O", 0.6956, 0.2606, 0.8835], ["Er", 0.8806, 0.0367, 0.5024], ["O", 0.843, 0.7784, 0.8644], ["O", 0.298, 0.3234, 0.5967], ["O", 0.1584, 0.3721, 0.717], ["Er", 0.2427, 0.947, 0.7963], ["O", 0.5724, 0.5537, 0.4644], ["O", 0.2615, 0.9463, 0.9546], ["O", 0.755, 0.1463, 0.6087], ["N", 0.1123, 0.1345, 0.9716], ["N", 0.8203, 0.5907, 0.6533], ["O", 0.4542, 0.9415, 0.793], ["N", 0.9212, 0.4841, 0.8887], ["Er", 0.1403, 0.0507, 0.905], ["Ti", 0.0282, 0.8891, 0.5908], ["Er", 0.5121, 0.0272, 0.5291], ["N", 0.8426, 0.8523, 0.7226], ["O", 0.1601, 0.9839, 0.5775], ["Er", 0.1692, 0.1483, 0.7193], ["N", 0.9307, 0.3452, 0.9637], ["O", 0.3524, 0.537, 0.7008], ["O", 0.9807, 0.1779, 0.5382], ["O", 0.0911, 0.7451, 0.5683], ["Er", 0.8025, 0.329, 0.7836], ["N", 0.7181, 0.0612, 0.537], ["O", 0.2436, 0.073, 0.8516], ["Er", 0.618, 0.1989, 0.6535], ["O", 0.2678, 0.5707, 0.9535], ["O", 0.5591, 0.8709, 0.6838], ["N", 0.5988, 0.9499, 0.866], ["Ti", 0.703, 0.2179, 0.5589], ["Ti", 0.3475, 0.3481, 0.9159], ["O", 0.594, 0.8337, 0.5165], ["N", 0.3202, 0.7609, 0.6188], ["Er", 0.9543, 0.1573, 0.645], ["Er", 0.2156, 0.4833, 0.4885], ["Er", 0.3162, 0.1249, 0.6088], ["Er", 0.4839, 0.6016, 0.924], ["Ti", 0.7192, 0.7668, 0.5401], ["O", 0.0408, 0.8099, 0.6421], ["O", 0.8851, 0.4278, 0.7373], ["O", 0.9452, 0.3418, 0.8261], ["Ti", 0.9892, 0.0848, 0.811], ["O", 0.2308, 0.7708, 0.8205], ["O", 0.6703, 0.6928, 0.8031], ["N", 0.4014, 0.3838, 0.9739], ["Ti", 0.2902, 0.8609, 0.5757], ["N", 0.7011, 0.8415, 0.5946], ["O", 0.7255, 0.0051, 0.9458], ["O", 0.4309, 0.9644, 0.4715], ["Er", 0.7401, 0.5, 0.499], ["Er", 0.7802, 0.5942, 0.8545], ["Er", 0.8236, 0.8115, 0.7879], ["O", 0.4327, 0.2271, 0.8939], ["Er", 0.7114, 0.8339, 0.9098], ["Er", 0.7951, 0.0512, 0.7289], ["N", 0.1092, 0.6337, 0.4559]]}, "structure_after_r2scan": {"lattice_angstrom": [[11.361, 0.0, 0.0], [0.0, 11.361, 0.0], [0.0, 0.0, 32.97]], "sites_fractional": [["Ge", 0.9946, 0.9785, 0.4246], ["Ge", 0.2776, 0.2743, 0.4387], ["Ge", 0.006, 0.5302, 0.4347], ["Ge", 0.2343, 0.7321, 0.4459], ["Ge", 0.5117, 0.024, 0.4323], ["Ge", 0.722, 0.2387, 0.4299], ["Ge", 0.4866, 0.4832, 0.427], ["Ge", 0.7801, 0.7665, 0.4426], ["Ge", 0.1239, 0.3764, 0.3916], ["Ge", 0.3702, 0.1295, 0.3885], ["Ge", 0.1377, 0.8547, 0.389], ["Ge", 0.3675, 0.6319, 0.3897], ["Ge", 0.6212, 0.3729, 0.3837], ["Ge", 0.8754, 0.1292, 0.3888], ["Ge", 0.6258, 0.8695, 0.3939], ["Ge", 0.8729, 0.6348, 0.3883], ["Ge", 0.0016, 0.2535, 0.3461], ["Ge", 0.2473, 0.9976, 0.3462], ["Ge", 0.001, 0.7501, 0.3442], ["Ge", 0.2483, 0.501, 0.3469], ["Ge", 0.4948, 0.2482, 0.3437], ["Ge", 0.7483, 0.9975, 0.3476], ["Ge", 0.4997, 0.7494, 0.347], ["Ge", 0.7513, 0.5022, 0.3452], ["Ge", 0.125, 0.125, 0.3015], ["Ge", 0.375, 0.375, 0.3015], ["Ge", 0.125, 0.625, 0.3015], ["Ge", 0.375, 0.875, 0.3015], ["Ge", 0.625, 0.125, 0.3015], ["Ge", 0.875, 0.375, 0.3015], ["Ge", 0.625, 0.625, 0.3015], ["Ge", 0.875, 0.875, 0.3015], ["Ge", 0.0, 0.0, 0.2584], ["Ge", 0.25, 0.25, 0.2584], ["Ge", 0.0, 0.5, 0.2584], ["Ge", 0.25, 0.75, 0.2584], ["Ge", 0.5, 0.0, 0.2584], ["Ge", 0.75, 0.25, 0.2584], ["Ge", 0.5, 0.5, 0.2584], ["Ge", 0.75, 0.75, 0.2584], ["Ge", 0.125, 0.375, 0.2154], ["Ge", 0.375, 0.125, 0.2154], ["Ge", 0.125, 0.875, 0.2154], ["Ge", 0.375, 0.625, 0.2154], ["Ge", 0.625, 0.375, 0.2154], ["Ge", 0.875, 0.125, 0.2154], ["Ge", 0.625, 0.875, 0.2154], ["Ge", 0.875, 0.625, 0.2154], ["Ge", 0.0, 0.25, 0.1723], ["Ge", 0.25, 0.0, 0.1723], ["Ge", 0.0, 0.75, 0.1723], ["Ge", 0.25, 0.5, 0.1723], ["Ge", 0.5, 0.25, 0.1723], ["Ge", 0.75, 0.0, 0.1723], ["Ge", 0.5, 0.75, 0.1723], ["Ge", 0.75, 0.5, 0.1723], ["Ge", 0.125, 0.125, 0.1292], ["Ge", 0.375, 0.375, 0.1292], ["Ge", 0.125, 0.625, 0.1292], ["Ge", 0.375, 0.875, 0.1292], ["Ge", 0.625, 0.125, 0.1292], ["Ge", 0.875, 0.375, 0.1292], ["Ge", 0.625, 0.625, 0.1292], ["Ge", 0.875, 0.875, 0.1292], ["Ge", 0.9975, 0.9983, 0.0856], ["Ge", 0.2512, 0.2498, 0.0853], ["Ge", 0.9988, 0.4981, 0.0834], ["Ge", 0.2475, 0.75, 0.0853], ["Ge", 0.4975, 0.0061, 0.086], ["Ge", 0.7524, 0.2493, 0.0841], ["Ge", 0.5074, 0.4975, 0.0879], ["Ge", 0.7546, 0.7432, 0.0867], ["Ge", 0.1323, 0.3744, 0.0391], ["Ge", 0.3754, 0.1299, 0.04], ["Ge", 0.1114, 0.8654, 0.0419], ["Ge", 0.3853, 0.6274, 0.0458], ["Ge", 0.6563, 0.4067, 0.0435], ["Ge", 0.8807, 0.1228, 0.0388], ["Ge", 0.6388, 0.8875, 0.0477], ["Ge", 0.8354, 0.5839, 0.0413], ["Ge", 0.0238, 0.2287, 0.9953], ["Ge", 0.2145, 0.0151, 0.9976], ["Ge", 0.9643, 0.7322, 0.0012], ["Ge", 0.2995, 0.4813, 1.0], ["Ge", 0.5058, 0.2812, 0.0037], ["Ge", 0.779, 0.9648, 0.9957], ["Ge", 0.5305, 0.749, 0.0091], ["Ge", 0.8316, 0.4351, 0.9548], ["O", 0.6729, 0.439, 0.8207], ["Er", 0.8819, 0.2623, 0.8898], ["O", 0.1127, 0.5836, 0.8788], ["O", 0.5806, 0.1072, 0.7279], ["Er", 0.5028, 0.7933, 0.6273], ["O", 0.0532, 0.6621, 0.9637], ["Er", 0.2145, 0.7488, 0.9318], ["N", 0.4065, 0.9263, 0.5881], ["N", 0.4125, 0.4472, 0.8841], ["Er", 0.1515, 0.3494, 0.653], ["O", 0.1913, 0.3306, 0.8994], ["Er", 0.4358, 0.9747, 0.714], ["O", 0.0529, 0.025, 0.4719], ["O", 0.437, 0.0818, 0.6605], ["O", 0.3178, 0.117, 0.5485], ["N", 0.3722, 0.3982, 0.4501], ["Er", 0.1486, 0.1102, 0.5196], ["O", 0.3789, 0.2876, 0.8079], ["O", 0.9807, 0.0441, 0.7113], ["Er", 0.526, 0.4869, 0.688], ["N", 0.9439, 0.5913, 0.812], ["Er", 0.2196, 0.2366, 0.8367], ["O", 0.5782, 0.1662, 0.8101], ["Ti", 0.5841, 0.5406, 0.7801], ["O", 0.6299, 0.1205, 0.446], ["Er", 0.3043, 0.3981, 0.7541], ["Er", 0.9735, 0.6118, 0.6258], ["Er", 0.283, 0.575, 0.8417], ["O", 0.8555, 0.133, 0.7865], ["Er", 0.7114, 0.7186, 0.6889], ["N", 0.1561, 0.4463, 0.8061], ["O", 0.3672, 0.7032, 0.8895], ["Er", 0.0347, 0.756, 0.8476], ["Er", 0.5321, 0.3252, 0.8484], ["O", 0.87, 0.902, 0.4495], ["Er", 0.0326, 0.5079, 0.7503], ["O", 0.6389, 0.3654, 0.6514], ["O", 0.7459, 0.3157, 0.4741], ["N", 0.5365, 0.2029, 0.5721], ["O", 0.755, 0.3586, 0.5581], ["N", 0.9976, 0.9089, 0.8038], ["Er", 0.0813, 0.4802, 0.9329], ["Er", 0.824, 0.3829, 0.6787], ["N", 0.2415, 0.946, 0.7319], ["O", 0.5644, 0.6131, 0.6403], ["O", 0.0948, 0.4846, 0.5441], ["N", 0.9603, 0.3288, 0.6315], ["O", 0.617, 0.6008, 0.7278], ["Er", 0.378, 0.2943, 0.5518], ["N", 0.5453, 0.3712, 0.7497], ["O", 0.3542, 0.489, 0.5371], ["Er", 0.2353, 0.6497, 0.6799], ["Er", 0.2314, 0.582, 0.582], ["Er", 0.9514, 0.3553, 0.5649], ["O", 0.6998, 0.945, 0.7885], ["Ti", 0.0243, 0.4783, 0.8394], ["Ti", 0.5788, 0.9995, 0.8183], ["O", 0.9238, 0.493, 0.4794], ["Ti", 0.7769, 0.9599, 0.5886], ["Er", 0.0227, 0.8488, 0.7121], ["Er", 0.4642, 0.6455, 0.5151], ["N", 0.5832, 0.7243, 0.9612], ["Er", 0.5941, 0.1082, 0.9146], ["N", 0.8933, 0.8774, 0.552], ["Er", 0.5043, 0.7483, 0.8375], ["O", 0.3053, 0.7249, 0.5385], ["O", 0.3482, 0.2083, 0.7347], ["N", 0.2106, 0.2676, 0.4888], ["O", 0.5813, 0.1873, 0.9717], ["Er", 0.9764, 0.6523, 0.5223], ["O", 0.9118, 0.9711, 0.6234], ["O", 0.8687, 0.5615, 0.5663], ["O", 0.1209, 0.1362, 0.7902], ["N", 0.7884, 0.7006, 0.492], ["O", 0.0954, 0.8496, 0.899], ["O", 0.0904, 0.668, 0.723], ["N", 0.145, 0.5362, 0.6389], ["Ti", 0.4948, 0.2219, 0.7602], ["O", 0.1448, 0.1466, 0.6573], ["O", 0.6262, 0.6058, 0.5491], ["O", 0.9944, 0.1136, 0.869], ["N", 0.4428, 0.5792, 0.8008], ["O", 0.8637, 0.8372, 0.9768], ["O", 0.786, 0.1852, 0.6912], ["O", 0.6149, 0.6567, 0.8849], ["Er", 0.6965, 0.5149, 0.6059], ["O", 0.6968, 0.2378, 0.8843], ["Er", 0.8768, 0.0244, 0.5079], ["O", 0.8364, 0.7601, 0.8658], ["O", 0.2872, 0.2945, 0.607], ["O", 0.141, 0.3635, 0.7205], ["Er", 0.2422, 0.9255, 0.7998], ["O", 0.5671, 0.5426, 0.4694], ["O", 0.2577, 0.9247, 0.9548], ["O", 0.7378, 0.1209, 0.6152], ["N", 0.1172, 0.1178, 0.9705], ["N", 0.809, 0.5685, 0.6574], ["O", 0.4477, 0.9152, 0.7987], ["N", 0.8932, 0.4719, 0.9027], ["Er", 0.1374, 0.0274, 0.9062], ["Ti", 0.0172, 0.8692, 0.5954], ["Er", 0.4998, 0.0118, 0.5383], ["N", 0.8321, 0.8309, 0.7263], ["O", 0.151, 0.9579, 0.5839], ["Er", 0.1635, 0.1207, 0.7237], ["N", 0.9545, 0.3229, 0.9559], ["O", 0.3467, 0.5118, 0.7033], ["O", 0.9773, 0.1701, 0.5408], ["O", 0.0762, 0.7186, 0.5741], ["Er", 0.7901, 0.3133, 0.7869], ["N", 0.7108, 0.0476, 0.5405], ["O", 0.2433, 0.0545, 0.8544], ["Er", 0.6074, 0.1766, 0.6604], ["O", 0.2657, 0.5594, 0.953], ["O", 0.5497, 0.8444, 0.6868], ["N", 0.596, 0.9341, 0.8695], ["Ti", 0.6911, 0.1979, 0.5664], ["Ti", 0.3507, 0.3379, 0.917], ["O", 0.5652, 0.8133, 0.5195], ["N", 0.3101, 0.7307, 0.6232], ["Er", 0.9439, 0.134, 0.6527], ["Er", 0.2117, 0.4623, 0.4934], ["Er", 0.298, 0.0966, 0.6168], ["Er", 0.4764, 0.5919, 0.9247], ["Ti", 0.6969, 0.7588, 0.5418], ["O", 0.0238, 0.7899, 0.6472], ["O", 0.8711, 0.4098, 0.7412], ["O", 0.9229, 0.3414, 0.8325], ["Ti", 0.9859, 0.0678, 0.8126], ["O", 0.2172, 0.7501, 0.8223], ["O", 0.6657, 0.6756, 0.8052], ["N", 0.4058, 0.3823, 0.974], ["Ti", 0.28, 0.834, 0.5807], ["N", 0.6847, 0.8274, 0.596], ["O", 0.7206, 0.9905, 0.9467], ["O", 0.4364, 0.0006, 0.4767], ["Er", 0.7382, 0.4873, 0.5023], ["Er", 0.7711, 0.579, 0.8555], ["Er", 0.8135, 0.7972, 0.7914], ["O", 0.4357, 0.2147, 0.8962], ["Er", 0.7081, 0.818, 0.9115], ["Er", 0.7897, 0.0324, 0.7344], ["N", 0.116, 0.6234, 0.4614]]}, "definitions": "The barrier for holes is the channel's valence edge less the insulator's, and that for electrons is the insulator's conduction edge less the channel's. By our own rule, the glass's valence edge passes over one filled level for every 20 anions, which in oxides usually puts it 0.2 to 0.7 eV under the highest, and with nitrogen can put it further. Its conduction edge passes over up to as many empty levels that are spread over fewer than ten atoms.", "notes_on_the_results": {"why_null": "Most of this design's stacks have no gap, so charge can cross their interfaces and pin the line-up. The mean barriers are left null, as are those of each stack with no gap."}, "run_times": ["r²SCAN and HSE06 on the channel's crystal in our DFT code (8 atoms): 44 s on 16 vCPUs (Intel Xeon).", "melt, quench and vibrations of the glass with PET-MAD, 6 runs (103 atoms): 1,986 to 2,089 s each on 4 vCPUs (AMD EPYC).", "r²SCAN relaxation of the glass in our DFT code, 6 runs (103 atoms): 227 to 1,022 s each on 16 vCPUs (AMD EPYC, Intel Xeon).", "levels of the glass in our DFT code, once with HSE06 and twice with dielectric-dependent PBE0, 6 runs (103 atoms): 323 to 1,323 s each on 16 vCPUs (AMD EPYC, Intel Xeon).", "melt and quench of the insulator on the channel with PET-MAD, 10 runs (231 atoms): 591 to 1,296 s each on 16 vCPUs (AMD EPYC, Intel Xeon).", "r²SCAN relaxation of the stack in our DFT code, 10 runs (231 atoms): 467 to 836 s each on 16 vCPUs (AMD EPYC, Intel Xeon)."]}